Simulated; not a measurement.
{"formula": "InAsO4", "space_group": "I4_1/a", "property": "relaxed structure and formation energy", "method": {"name": "r²SCAN", "program": "dft", "known_error": "On oxides and halides in our tests, it missed measured formation enthalpies by 0.07 eV per atom and volumes by 1% on average. Its competing phases and elements may have used any of our builds. Put on one zero, their energies agreed within 0.13 meV per atom in nine of ten, but about one magnetic run in fifty ended in another state."}, "notes": ["A learned potential took the relaxation's first steps, and DFT finished it. No distortion of lower symmetry was looked for, except any that an order of spins or orbitals brings, so the crystal may be unstable against one.", "The hull is built from a list of measured and predicted phases of these elements, in the same method. Most of those were relaxed by a learned potential and then loosely by DFT, which in a few left the potential's cell as it was.", "The gap of an oxide of Zn, Cd, In or tetravalent Sn in r²SCAN is often half the real one."], "values": {"formation_energy_eV_per_atom": -1.577, "energy_above_hull_meV_per_atom": 22, "cohesive_energy_eV_per_atom": 4.35, "band_gap_eV": 2.28, "gap_is_direct": false, "least_direct_gap_eV": 2.32, "density_g_per_cm3": 6.45, "volume_Å3_per_atom": 10.88, "magnetic_order": "none", "dimensions_of_bonding": 3, "is_polar": false, "nearest_neighbours_Å": {"As–O": 1.7, "In–O": 2.19}, "neighbours": {"In": "8 O (4 at 2.19 and 4 at 2.39 Å) [InO₈ triangular dodecahedron]", "As": "4 O at 1.70 Å [AsO₄ tetrahedron, angles 105 to 119°]", "O": "1 As at 1.70 Å and 2 In at 2.19 and 2.39 Å"}, "shortest_distances_of_other_pairs_Å": {"In–In": 3.7}, "lowest_mixture_of_other_formulas": [{"formula": "InAs3O9", "space_group": "Cc", "share_of_atoms": 0.542, "formation_energy_eV_per_atom": -1.366, "structure_is_by_analogy": true}, {"formula": "In3AsO7", "space_group": "C222_1", "share_of_atoms": 0.458, "formation_energy_eV_per_atom": -1.689, "structure_is_from": "Alexandria"}], "energy_above_that_mixture_meV_per_atom": -63}, "measured": ["Measured on InAsO4 (phase not stated): formation enthalpy -233.8 kcal/mol, or -1.69 eV/atom (298 K).", "Measured on InAsO4 (phase not stated): formation enthalpy -233.8 kcal/mol (298 K)."], "structure": {"origin_choice": 2, "cell": {"a": 4.833, "c": 11.182}, "sites": [["In", "4a", 0, 0.25, 0.125], ["As", "4b", 0, 0.25, 0.625], ["O", "16f", 0.163, 0.0055, 0.2971]], "relaxed_in": "r²SCAN", "before_relaxation": {"source": "a calculated one from the Alexandria database", "space_group": "I4_1/a", "origin_choice": 2, "cell": {"a": 4.897, "c": 11.428}, "sites": [["In", "4a", 0, 0.25, 0.125], ["As", "4b", 0, 0.25, 0.625], ["O", "16f", 0.1661, 0.0055, 0.2969]]}}, "notes_on_the_results": {"notes": ["Through its 8 O, In shares edges with 4 In, and corners with 8 As. Through its 4 O, As shares corners with 8 In.", "The formation energy is relative to tetragonal In, black As (not its usual form) and O₂ molecules.", "The crystal lies 22 meV per atom above another structure of this formula, one from our own calculations in space group Pbcn. That structure has a formation energy of −1.599 eV per atom and 11.0 Å³ per atom, and is listed with 24 atoms in its primitive cell. On its own mesh of k-points, that structure's gap is 2.4 eV in r²SCAN.", "The relaxed crystal is itself among the listed phases, one built by analogy with a form of TlAsO₄.", "No moments survive from a start with parallel spins.", "The band gap is indirect, from a point near k = (0.29, 0.15, 0) to Γ. The least direct gap lies at Γ. Here k is in the reciprocal axes of the conventional cell."]}, "run_times": {"relaxation_and_ground_state": ["The learned potential PET-MAD, first guess at the structure, which DFT may not use (12 atoms): 14 s on 4 vCPUs (Intel Xeon).", "r²SCAN single point, 2 runs (12 atoms): 10 s (75 k-points, spin-polarised) and 12 s (288 k-points) on 4 vCPUs (Intel Xeon).", "r²SCAN relaxation (12 atoms, 75 k-points, 5 steps): 8 s on 4 vCPUs (Intel Xeon).", "r²SCAN single point with band energies, 2 runs (12 atoms, 75 k-points): 9 s (bands at 28 k-points) and 17 s (bands at 81 k-points) on 4 vCPUs (Intel Xeon).", "Together these used 4.7 vCPU-minutes."]}}